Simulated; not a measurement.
{"material": "amorphous Ge₃₄Si₃₁Se₃₅", "family": "infrared chalcogenide glasses", "design": {"base": "Se", "second": "Ge", "second_percent": 34, "third": "Si", "third_percent": 31, "fourth": null, "fourth_percent": 0}, "nominal_atomic_percent": {"Ge": 34.0, "Se": 35.0, "Si": 31.0}, "method": "A learned potential (a NEP) cooled 6 melts of about 100 atoms (starting temperature 1200 K) at 0.7 K/ps, under 0.3 GPa, and another, PET-MAD, annealed them. r²SCAN+rVV10 then relaxed each glass's atoms and volume at 0 K. The melts were cooled under a load, which was chosen to bring six trial glasses near their measured densities. So fast a quench leaves more disorder than a real glass has, and the composition may really crystallise or unmix. The cells were relaxed in r²SCAN+rVV10 at one k-point, without spin, first by VASP and then more tightly by our DFT code, which moved a cell's atoms by up to 1.17 Å. The density, the neighbours, the spectrum and HSE06's levels are our DFT code's, of the cells as it left them. The moduli, the formation energy and any dielectric constant are VASP's, of the cells as VASP had left them. A cell counts as relaxed if no force is over 0.15 eV/Å. A learned potential proposes how the ions follow a strain or a field, and directions in which it slides are pinned. That can leave one cell's modulus a fifth too high. The moduli are Voigt's averages, an upper bound. Neighbours are counted within 0.4 Å of the sum of their covalent radii but not across four-membered rings, and their means are over the atoms. The mean bond length averages each kind of bond's median. The formation energy is from the elements' crystals and molecules, whose runs had their own cutoff and k-meshes, with no correction. The electrons' responses are plain r²SCAN's. The spectrum is our DFT code's, of independent electrons on a 2×2×2 mesh, with the empty bands raised by HSE06's shift. Tauc's line is fitted where α is 100,000 to 400,000 per cm. The index is at 1550 nm, from that spectrum alone. The index leaves out the defects' absorption, below the Tauc gap or under 0.25 eV in r²SCAN. From that cut up to the foot of the range of Tauc's fit, or to 0.2 eV above the cut if that is higher, ε₂ is capped by a curve of Tauc's form, (1 − cut/E)², which is scaled to meet the spectrum there, so that ε₂ falls to zero with no step. That shape is a choice. The index's standard error holds the cut and the cap still. A nearly gapless cell's index can be a fifth from the others'. In plain r²SCAN the mean gap of the cells is 0.52 eV at Γ, but 0.35 eV on the spectrum's mesh, so a gap at Γ can overstate a cell's band gap.", "check_against_measurements": {"summary": "Against measurements on chalcogenide films and glasses, this method's mean error, and its root-mean-square error in a change, were: density 3% low and 4% (32 cases, and 1 with no value); Young's modulus 14% low and 20% (32 cases); index 7% high and 11% (18 cases); dielectric constant κ 4% high and 24% (8 cases, and 2 with no value); Tauc gap 22% low and 29% (27 cases). Over amorphous materials of all sorts, they were 1% high and 2% for 50 bond lengths, and 1% high and 13% for 53 coordination numbers. Between like materials the Tauc gap did no better than predicting no change. There were too few cases to judge dielectric constant κ. No formation energy or thermal conductivity was compared. The check didn't have the cap on the spectrum, or our DFT code's relaxation, spectra and levels, so the errors with those are untested.", "properties": {"density": {"bar": "met", "least_change_taken_as_resolved": "10%"}, "Young's modulus": {"bar": "missed, with an error in a change of 20%, against a bar of 13% and 44% for predicting no change", "least_change_taken_as_resolved": "22%"}, "refractive index": {"bar": "missed, with an error in a change of 11%, against a bar of 3.5% and 22% for predicting no change", "least_change_taken_as_resolved": "13%"}, "mean bond length": {"bar": "missed, with an error in a change of 2.7% among films, against a bar of 2% and 22% for predicting no change", "least_change_taken_as_resolved": "4%"}, "mean coordination number": {"bar": "missed, with an error in a change of 13% (15% among films), against a bar of 10% and 69% for predicting no change", "least_change_taken_as_resolved": "17%"}}, "failed": {"Tauc gap, between like materials": "an error in a change of 29%, against a bar of 9% and 24% for predicting no change"}}, "density_g_per_cm3": {"mean": 4.078, "standard_error": 0.028, "cells": 6}, "youngs_modulus_gpa": null, "refractive_index": {"mean": 3.26, "standard_error": 0.032, "cells": 6}, "static_dielectric_constant": {"mean": 14.566, "standard_error": 0.308, "cells": 2}, "tauc_gap_ev": {"mean": 1.123, "standard_error": 0.051, "cells": 6}, "mean_coordination": {"mean": 3.293, "standard_error": 0.011, "cells": 6}, "mean_bond_length_angstrom": {"mean": 2.394, "standard_error": 0.003, "cells": 6}, "formation_energy_ev_per_atom": {"mean": -0.071, "standard_error": 0.005, "cells": 6}, "reuss_lower_bound_on_youngs_modulus_gpa": null, "neighbours": {"Ge": {"Ge": {"number": 2.029, "median_distance_angstrom": 2.477}, "Se": {"number": 0.779, "median_distance_angstrom": 2.447}, "Si": {"number": 1.049, "median_distance_angstrom": 2.416}}, "Se": {"Ge": {"number": 0.757, "median_distance_angstrom": 2.447}, "Si": {"number": 1.362, "median_distance_angstrom": 2.304}}, "Si": {"Ge": {"number": 1.151, "median_distance_angstrom": 2.416}, "Se": {"number": 1.538, "median_distance_angstrom": 2.304}, "Si": {"number": 1.312, "median_distance_angstrom": 2.357}}}, "spectrum": {"note": "Near and below the gap it includes the defect states that so fast a quench leaves. There one cell's transition can dominate, and so coarse a mesh can exaggerate it. Points that those lowest transitions dominate are left out.", "photon_energy_ev": [0.1, 1.1, 1.6, 2.1, 2.6, 3.1, 3.6, 4.1], "epsilon_2": [0.0, 1.443, 3.147, 4.904, 7.258, 9.434, 11.482, 12.5]}, "each_cells_hse06_gap_between_levels_at_gamma_ev": [0.476, 0.946, 1.166, 0.678, 0.749, 0.687], "hse06_shift_of_the_spectrum_ev": 0.359, "each_cells_refractive_index": [3.203, 3.251, 3.204, 3.277, 3.215, 3.405], "notes_on_the_results": {"why_null": "Values of youngs_modulus_gpa and reuss_lower_bound_on_youngs_modulus_gpa that aren't known to be sound are left out.", "remarks": ["Cell 1 gave no response to a field. As VASP had left it, its gap in r²SCAN is under 0.25 eV, which is too narrow for a finite field.", "Cell 4 gave no response to a field. As VASP had left it, its gap in r²SCAN is under 0.25 eV, which is too narrow for a finite field.", "HSE06's highest filled and lowest empty levels at Γ may be a defect's.", "HSE06's shift is how much further apart it puts the six levels on each side of the gap, on average, than r²SCAN does.", "Tauc's line is fitted to the cells' mean r²SCAN spectrum of independent electrons, raised by HSE06's shift, where α is 100,000 to 400,000 cm⁻¹.", "The cells that have a spectrum have a mean density of 4.078 g/cm³.", "The index depends on the place and the shape of its cut. With a linear ramp from 0.2 eV below the cut to 0.2 eV above it, in place of the cap, it would be 3.350."]}, "run_times": ["melt and quench on a learned NEP in LAMMPS, and an anneal on PET-MAD-S 1.6, 6 runs (100 atoms): 1,178 to 2,562 s each on 4 vCPUs (AMD EPYC, Intel Xeon).", "r²SCAN+rVV10 relaxation in our DFT code, 6 runs (100 atoms): 52 to 296 s each on 8 vCPUs (AMD EPYC, Intel Xeon).", "r²SCAN optical spectrum and HSE06 levels in our DFT code, 6 runs (100 atoms): 85 to 244 s each on 16 vCPUs (AMD EPYC)."]}